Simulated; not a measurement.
{"formula": "HfCuGe", "space_group": "P6_3/mmc", "property": "plasma frequency and Fermi velocity", "method": {"name": "r²SCAN", "program": "The DFT code and BoltzTraP2 26.3.1", "known_error": "In our tests on 28 metals, its plasma frequencies missed the measured ones by 13% in the median and were mostly too high, most of all in the magnets Fe and FeSn, at 1.7 and 2.6 times the measured."}, "notes": ["BoltzTraP2 interpolated the bands from 416 irreducible k-points. The sums over the Fermi surface are at 300 K, without spin–orbit coupling. The plasma frequency is Drude's, unscreened. All electrons are taken to have one mean free path λ, which isn't calculated. Correlations that make electrons heavier are left out."], "caution": "The crystal's structure or ground state is in some doubt; see the notes after the results.", "structure": {"cell": {"a": 4.101, "c": 6.524}, "sites": [["Hf", "2a", 0, 0, 0], ["Cu", "2c", "1/3", "2/3", 0.25], ["Ge", "2d", "1/3", "2/3", 0.75]], "relaxed_in": "r²SCAN", "starting_structure": "a guess, made by putting other elements into a known structure and scaling its cell"}, "values": {"plasma_frequency_eV": 4.32, "rms_fermi_velocity_1e5_m_per_s": 5.96, "resistivity_times_mean_free_path_1e-16_ohm_m2": 15.9, "lowest_plasma_frequency_eV": 3.59, "highest_plasma_frequency_eV": 5.49, "resistivity_times_mean_free_path_along_best_axis_1e-16_ohm_m2": 10.4, "resistivity_times_mean_free_path_along_worst_axis_1e-16_ohm_m2": 21.7}, "ground_state": {"method": "r²SCAN", "program": "dft", "energy_above_hull_meV_per_atom": 71, "magnetic_order": "none"}, "notes_on_the_results": {"notes": ["The plasma frequency is 3.59 eV in the ab plane and 5.49 along c, with a root mean square of 4.32. On their own k-mesh, these sums have 0.32 states per eV and atom at the Fermi level.", "The resistivity times λ is 21.7 × 10⁻¹⁶ Ω m² in the ab plane and 10.4 along c, with a harmonic mean of 15.9.", "The remaining notes are on the crystal's structure and ground state.", "The crystal's relaxation began in space group P6_3mc with 6 atoms in the primitive cell, and ended within 0.03 Å of the higher symmetry of space group P6_3/mmc.", "The crystal lies 71 meV per atom above another structure of this formula, one from the Materials Project in space group I4/mmm."]}, "run_times": {"this_property": ["r²SCAN single point with band energies, 4 runs (6 atoms, 600 k-points): from 17 s (bands at 64 k-points) to 33 s (bands at 320 k-points) on 4 vCPUs (Intel Xeon), summing to 1.8 min.", "r²SCAN single point with band energies (6 atoms, 600 k-points, bands at 416 k-points): 13 s on 16 vCPUs (Intel Xeon).", "BoltzTraP2, band interpolation and Boltzmann transport, 3 runs (6 atoms, 5 bands): from 5 s (64 irreducible k-points) to 7 s (416 irreducible k-points) on 4 vCPUs (Intel Xeon), summing to 18 s.", "Together these used 12 vCPU-minutes."]}}